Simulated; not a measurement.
{"step": "Si–N + HF → Si–F + H–N", "site": "one of the stack's own Si–N bonds", "place": "1.6 Å into the amorphous SiO₂ from interface 1, the Si face, (0001), of 4H-SiC under nitrided SiO₂", "stack": "nitrided SiO₂ on the polar faces of 4H-SiC", "series": ["the reactions of one bond (at Si204–N187, one of the stack's own Si–N bonds) in a stack of nitrided SiO₂ on the polar faces of 4H-SiC, by the reagent", "the step X–Y + HF → X–F + H–Y (X and Y are the bond's own atoms), at the bonds of one interface in a stack of nitrided SiO₂ on the polar faces of 4H-SiC, at interface 1, the Si face, (0001), of 4H-SiC under nitrided SiO₂"], "model": "The clean cell has 283 atoms and is 11.1 × 11.1 Å in the plane. It repeats 15 Å of 4H-SiC and 12 Å of amorphous SiO₂, with no vacuum. In the plane the 4H-SiC has r²SCAN's lattice constant (a = 3.078 Å). The film is one small, fully bonded network of about 2.3 g/cm³, which stands in for the glass. It has five N atoms near interface 1, but its band edges and permittivity are taken as the pure oxide's. Interface 1 has six Si–O and five Si–N bonds to the film, with one C adatom on three Si. Interface 2 has three C–Si and three C–O bonds to the film, with eight threefold N atoms in place of C. The cell is one of 48 networks that were annealed by switching bonds under a model of springs, with three H atoms on chosen sorts of site. The learned potential PET-MAD relaxed the lowest, and r²SCAN chose among eight for a low energy, a clean gap, a small field in the channel and a usual density. The cell was aged until 47 anneals and pushes with PET-MAD proposed nothing that r²SCAN put 0.01 eV lower. r²SCAN then relaxed its atoms and its period. A real interface has many local structures, and this is only one.", "method": "Plane-wave PAW DFT in our DFT code, with waves that fade out about a cutoff of 510 eV and end at 561, the one k-point (¼, ¼, ¼) and 0.01 eV of Gaussian smearing. A model of springs sketched routes for this step, with its possible partners and the sides from which they meet. PET-MAD and another learned potential followed those, and proposed 2 routes. The meta-GGA r²SCAN took a single point at each one's top, and relaxed the ends of each, with all atoms free in a fixed lattice. It ran a climbing-image nudged elastic band of five inner images on 1 of them. The screened hybrid HSE06 then relaxed that route's ends and band again. The values in the double range-separated hybrid HISS are single points on HSE06's structures. The values in r²SCAN+rVV10 and the GGA RPBE are single points on r²SCAN's structures. The periodic images of each stage's fitted dipole are removed by this study's own model of layered dielectrics. Every functional's start, top and end were solved with a search for lower electronic states. This is one step at one site of one model, and another mechanism can be lower. The energies have no vibrations, tunnelling or temperature.", "known_errors": "Against 10 measured activation energies of H₂'s reaction with dangling bonds and of the H's loss, with zero-point terms, HSE06 was 0.35 eV off on average (16% of their size). That missed our marks, but beat predicting no change between like cases. The others' mean misses were: HISS 0.36 eV (17%), r²SCAN 0.39 eV (18%). At the Si and Ge of a channel, its barriers counted from H₂ in the gas were on average 0.33 eV too low (21%), and its energies to free an H atom 0.48 eV too high (18%). Some of the measured barriers count from H₂ dissolved in the oxide, which could move that first error by 0.1 eV (6%) either way. Those are all in Si, SiGe, SiC or SiO₂, and no other material's, passivant's or step's energy was checked. In 162 cases drawn at random, a wider search from another seed found a top over 0.1 eV lower in r²SCAN for 11, by up to 1.05 eV (65% of its barrier). In 124 cases, VASP's r²SCAN barrier on the same structures differed by 0.01 eV on average (0.9%).", "notes": ["In HSE06 and r²SCAN an atom over 5 Å away moves by over 0.4 Å between the ends, so the energies may include a change in the stack itself."], "conventions": "The reaction energy is the end's less the start's. Each is this route's own local minimum, with the reactants or the products side by side, and their lowest form can lie well under it. Atoms keep their numbers in the clean stack, but for added ones and the site's own H, which follow those, and z runs across the layers. Each near atom is given in one periodic image, so a bond may cross the cell's edge. An IAO charge is an atom's charge in our DFT code's intrinsic atomic orbitals.", "bonds_in_HSE06": {"broken": ["N187–Si204", "F284–H285"], "formed": ["N187–H285", "Si204–F284"]}, "barrier_eV": {"HSE06": 1.27, "HISS": 1.32, "r²SCAN": 1.21, "r²SCAN+rVV10": 1.2, "RPBE": 1.35}, "reverse_barrier_eV": {"HSE06": 1.32, "HISS": 1.48, "r²SCAN": 1.32, "r²SCAN+rVV10": 1.3, "RPBE": 1.17}, "reaction_energy_eV": {"HSE06": -0.05, "HISS": -0.16, "r²SCAN": -0.1, "r²SCAN+rVV10": -0.09, "RPBE": 0.19}, "eV over the neutral site alone and HF in the gas": {"start": {"HSE06": -0.19, "HISS": -0.24, "r²SCAN": -0.38, "r²SCAN+rVV10": -0.55, "RPBE": 0.08}, "top": {"HSE06": 1.07, "HISS": 1.09, "r²SCAN": 0.83, "r²SCAN+rVV10": 0.66, "RPBE": 1.43}, "end": {"HSE06": -0.25, "HISS": -0.39, "r²SCAN": -0.48, "r²SCAN+rVV10": -0.64, "RPBE": 0.27}}, "agreement_of_the_functionals": {"spread_of_the_barrier": "0.15 eV, or 12% of HSE06's barrier", "all_give_the_reaction_energy_one_sign": false}, "paths": {"HSE06": {"distance_along_it_angstrom": [0.0, 0.76, 1.57, 2.36, 3.19, 4.26, 5.25], "uncorrected_energy_eV": [0.0, 0.09, 0.35, 0.72, 1.27, 0.09, -0.06], "lengths_angstrom": {"N187–Si204": [1.75, 1.76, 1.77, 1.8, 1.91, 2.31, 2.7], "N187–H285": [3.43, 3.03, 2.53, 1.9, 1.34, 1.02, 1.02], "Si204–F284": [3.87, 3.4, 2.98, 2.69, 2.06, 1.63, 1.61], "F284–H285": [0.94, 0.94, 0.94, 0.94, 1.1, 1.89, 1.82]}}, "r²SCAN": {"distance_along_it_angstrom": [0.0, 1.11, 2.09, 3.09, 3.8, 4.62, 5.34], "uncorrected_energy_eV": [0.0, 0.2, 0.58, 1.21, 0.26, -0.03, -0.1], "lengths_angstrom": {"N187–Si204": [1.75, 1.76, 1.79, 1.91, 2.06, 2.51, 2.71], "N187–H285": [3.39, 2.78, 2.03, 1.34, 1.03, 1.02, 1.02], "Si204–F284": [3.81, 3.16, 2.79, 2.1, 1.69, 1.62, 1.61], "F284–H285": [0.94, 0.94, 0.94, 1.12, 1.76, 1.86, 1.83]}}}, "hydrogen's_vibrations_in_r²SCAN": {"moving_atoms_with_all_others_held": ["H285"], "harmonic_modes_per_cm": {"start": [571, 699, 3547], "top": ["465i", 1201, 1656], "end": [821, 1142, 3330]}, "zero_point_energy_to_add_eV": {"barrier": {"H": -0.122, "D": -0.086}, "reverse_barrier": {"H": -0.151, "D": -0.107}, "reaction_energy": {"H": 0.03, "D": 0.021}}}, "rates": {"about": "Estimates as (kT/h) exp(−barrier/kT), with any zero-point term above, and with no entropy or tunnelling. They are for atoms that already lie as at that end, so the supply of a reactant isn't in them. A barrier under 0.15 eV has none, nor has a path with no top between its ends, or an end that is held or that lies over a dip. The isotope ratio is from the harmonic partition functions of the modes above. An error of 0.1 eV is a factor of 18 at 125 °C, and of 6 at 400 °C.", "forward at 125 °C": {"log10_per_second": {"HSE06": -1.6, "HISS": -2.2, "r²SCAN": -0.9, "r²SCAN+rVV10": -0.7, "RPBE": -2.6}, "spread_in_decades": 1.9, "rate_over_that_with_D_for_every_moving_H": 3.4}, "forward at 400 °C": {"log10_per_second": {"HSE06": 4.6, "HISS": 4.2, "r²SCAN": 5.0, "r²SCAN+rVV10": 5.1, "RPBE": 4.0}, "spread_in_decades": 1.1, "rate_over_that_with_D_for_every_moving_H": 2.3}, "reverse at 125 °C": {"log10_per_second": {"HSE06": -1.9, "HISS": -3.9, "r²SCAN": -1.9, "r²SCAN+rVV10": -1.6, "RPBE": 0.0}, "spread_in_decades": 3.9, "rate_over_that_with_D_for_every_moving_H": 3.9}, "reverse at 400 °C": {"log10_per_second": {"HSE06": 4.4, "HISS": 3.2, "r²SCAN": 4.4, "r²SCAN+rVV10": 4.5, "RPBE": 5.5}, "spread_in_decades": 2.3, "rate_over_that_with_D_for_every_moving_H": 2.4}}, "electrons_in_HSE06": {"gap of 4H-SiC, eV": 3.13, "start": {"iao_charges": {"F284": -0.51, "H285": 0.47, "N187": -1.12, "Si204": 1.74}}, "top": {"iao_charges": {"F284": -0.51, "H285": 0.39, "N187": -1.05, "Si204": 1.76}}, "end": {"iao_charges": {"F284": -0.55, "H285": 0.31, "N187": -1.05, "Si204": 1.87}}}, "ends_in_HSE06": {"start": [{"atom": "F284", "bonds_angstrom": {"H285": 0.936}}, {"atom": "H285", "bonds_angstrom": {"F284": 0.936}}, {"atom": "N187", "bonds_angstrom": {"Si204": 1.746, "Si220": 1.753, "Si170": 1.762}, "bond_angles_degrees": [108.8, 122.2, 123.8]}, {"atom": "Si204", "bonds_angstrom": {"O261": 1.621, "O241": 1.638, "O254": 1.649, "N187": 1.746}, "bond_angles_degrees": [101.3, 103.7, 105.4, 105.6, 119.2, 122.8]}], "end": [{"atom": "F284", "bonds_angstrom": {"Si204": 1.606}}, {"atom": "H285", "bonds_angstrom": {"N187": 1.017}}, {"atom": "N187", "bonds_angstrom": {"H285": 1.017, "Si170": 1.716, "Si220": 1.721}, "bond_angles_degrees": [106.2, 107.6, 117.3]}, {"atom": "Si204", "bonds_angstrom": {"F284": 1.606, "O261": 1.619, "O254": 1.626, "O241": 1.633}, "bond_angles_degrees": [96.9, 105.2, 107.3, 108.3, 118.3, 118.4]}]}, "near_atoms_in_HSE06_angstrom": {"start": {"H285": [2.01, 0.06, 0.51], "F284": [2.06, 0.5, 1.34], "N187": [-1.18, -0.06, -0.72], "Si204": [-1.56, 1.33, 0.26], "O268": [1.82, -0.99, -0.88], "Si220": [-1.51, -1.7, -0.19], "Si170": [-1.15, -0.03, -2.48], "O225": [-1.66, -1.65, 1.43], "O232": [1.4, 2.29, -0.94], "Si199": [1.34, -2.45, -0.28], "N188": [-0.28, -2.76, -0.8], "O254": [-2.64, 0.76, 1.37], "O266": [1.33, -2.34, 1.29], "O261": [-0.47, 2.05, 1.23], "O241": [-2.03, 2.5, -0.79], "Si175": [1.84, -0.81, -2.54], "C157": [0.12, -1.28, -3.16], "Si207": [-2.57, -0.59, 2.28], "C158": [-0.66, 1.67, -3.08], "O237": [-2.93, -2.19, -0.85], "Si210": [2.44, 3.15, -0.04], "Si193": [0.33, 3.18, 2.05], "O226": [1.67, 3.61, 1.27], "Si173": [-2.02, 2.79, -2.42], "C154": [-2.88, -0.55, -3.1], "O282": [3.83, 2.3, 0.18]}, "top, those over 0.1 Å from the start": {"H285": [0.0, 0.0, 0.0], "F284": [0.29, 0.45, 0.96], "Si204": [-1.45, 1.39, 0.39], "O254": [-2.54, 0.71, 1.4], "O261": [-0.81, 2.55, 1.35], "O241": [-2.0, 2.39, -0.81], "Si193": [0.29, 3.42, 2.1]}, "end, those over 0.1 Å from the start": {"H285": [-0.3, -0.07, -0.53], "F284": [-0.05, 1.07, 0.87], "N187": [-1.22, -0.32, -0.88], "Si204": [-1.46, 1.82, 0.74], "O268": [1.73, -1.06, -0.95], "Si220": [-1.58, -1.88, -0.24], "Si170": [-1.18, -0.17, -2.59], "N188": [-0.3, -2.93, -0.81], "O254": [-2.53, 0.85, 1.47], "O261": [-1.12, 3.05, 1.75], "O241": [-1.86, 2.48, -0.7], "C157": [0.11, -1.39, -3.23], "O237": [-3.01, -2.34, -0.88], "Si193": [0.29, 3.69, 2.23], "O226": [1.52, 3.56, 1.22], "Si173": [-1.98, 2.71, -2.36], "C154": [-2.91, -0.65, -3.14], "O282": [3.76, 2.28, 0.3]}}, "run_times": ["r²SCAN relaxation in our DFT code (283 atoms): 42 s on 16 vCPUs (AMD EPYC).", "r²SCAN single point with a search for lower states in our DFT code (283 atoms): 96 s on 16 vCPUs (AMD EPYC).", "sketches of the reaction's routes from a model of springs: 6 s on 2 vCPUs (AMD EPYC).", "searches for saddles and their ends with a learned potential, and not DFT (285 atoms): 27 s on one shared H100.", "r²SCAN single point in our DFT code, 2 runs (285 atoms): 59 to 61 s each on 16 vCPUs (AMD EPYC 9755).", "r²SCAN relaxation of a reaction's end in our DFT code (285 atoms): 54 s on 16 vCPUs (AMD EPYC).", "r²SCAN relaxation of a reaction's end in our DFT code, 3 runs (285 atoms): 10 to 11 s each on one H100.", "search of the reaction's routes with the learned potential PET-MAD (285 atoms): 719 s on 16 vCPUs (Intel Xeon).", "r²SCAN elastic band in our DFT code (285 atoms): 36 s on one H100.", "r²SCAN single point with a search for lower states in our DFT code, 3 runs (285 atoms): 11 to 12 s each on one H100.", "HSE06 relaxation in our DFT code (283 atoms): 272 s on 16 vCPUs (AMD EPYC).", "HSE06 single point with a search for lower states in our DFT code, 4 runs (283 to 285 atoms): 33 to 40 s each on one H100.", "HSE06 relaxation of a reaction's end in our DFT code, 2 runs (285 atoms): 13 to 26 s each on one H100.", "HSE06 elastic band in our DFT code (285 atoms): 90 s on one H100.", "HISS single point with a search for lower states in our DFT code, 3 runs (285 atoms): 51 to 53 s each on one H100.", "HISS single point with a search for lower states in our DFT code (283 atoms): 56 s on one H200.", "RPBE single point with a search for lower states in our DFT code, 3 runs (285 atoms): 10 to 11 s each on one H100.", "RPBE single point with a search for lower states in our DFT code (283 atoms): 116 s on 16 vCPUs (AMD EPYC).", "r²SCAN+rVV10 single point with a search for lower states in our DFT code, 3 runs (285 atoms): 11 to 18 s each on one H100.", "r²SCAN+rVV10 single point with a search for lower states in our DFT code (283 atoms): 126 s on 16 vCPUs (AMD EPYC).", "r²SCAN displacements of hydrogen in our DFT code, 3 runs (285 atoms): 182 to 229 s each on 16 vCPUs (AMD EPYC 9755, Intel Xeon 6975P-C)."]}